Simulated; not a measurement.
{"subject": "A step of wet etching: the In–O bond of [In(OH)₃–OSi(OH)₃]⁻, attacked in water by HF with H₃O⁺, with 3 further water molecules", "context": "The cluster is a free molecule that stands for one site of a silicate of In, with no lattice to hold it. A metal starts with at most four neighbours here, fewer than it has in many solids, and so may react far more easily than its film. Its levels include its uptake of water, which is taken to be fast, so they aren't like for like with a nonmetal's. It can take up only the case's own few waters, which it shares with any second metal, so it may still have too few. The etchant is met in acidified HF. Clusters and etchants are crossed systematically, so this needn't be a workable etch, and one step's rate isn't a film's etch rate.", "cluster_smiles": "O[Si](O)(O)[O:2][In-:1]([OH])([OH])[OH]", "etchant_smiles": "[FH:3].[OH3+]", "numbered_atoms": "1 is the centre, 2 leaves it, and 3 or an atom like it attacks. Protons on N, O, S and halogens are free to move, so the names are of the starting forms.", "total_charge": 0, "method": {"search": "A learned potential (OrbMol-v2), with a correction for the solvent that we fitted to DFT, searched at random for the complexes, intermediates and saddles, with protons passing directly or by way of the other molecules. It kept only paths on which the named etchant breaks the named bond, though a water may bind the centre too, and which leave the cluster's other bonds whole. So an attack by another of the molecules, on another bond or on a capping group may be faster. It also left out structures with a further bridge to a metal, which can be much lower. Most of that search ran on a quicker network that we taught to copy the potential, which then refined the lowest. A second search tried more of the waters on each metal, and other ways of sharing them and their protons, at the minima and saddles of the likelier paths, and a third did so again at those that then seemed to decide the barrier. DFT converged those that seemed clearly lower, and ωB97M-V chose among them. B3LYP-D4 binds each of a metal's ligands about 10 kJ/mol more weakly than ωB97M-V. That, and its liking for H₃O⁺, were then allowed for in choosing those forms, the paths and the side wells. All structures are closed shells, so no path by way of radicals, or of the solid's own electrons and holes, was searched.", "structures_and_vibrations": "B3LYP-D4 in PySCF, in a C-PCM continuum of water with SMD's radii (but at least 2 Å for metals), then converged the lowest candidates, followed each saddle downhill to both its ends by relaxations in short steps, and gave the vibrations, by differences of its forces. Its basis is def2-SVP on H to F, and def2-TZVP on heavier atoms without the main groups' f functions, with diffuse functions on N, chalcogens and halogens. Every structure, vibration and energy here is from DFT or beyond. ", "energies": "Final energies are single points by PySCF, in the def2-TZVPD basis with density fitting, in SMD's continuum of water at 25 °C, with SMD18's radii for Br and I and at least 2 Å for each metal. Elements past Kr have def2's scalar-relativistic core potentials, and there is no other relativity, no spin–orbit coupling and no counterpoise correction. The second continuum is C-PCM, with 1.2 times the van der Waals radii (1.32 Å for H, and at least 2.4 Å for metals) and no surface tensions. The values in a vacuum are on the same structures. There most ions with two or more negative charges don't bind their last electrons, which only the basis holds in. CCSD(T) is a composite estimate of its basis limit in a vacuum, with ωB97M-V's solvation energy added: Hartree–Fock in quadruple zeta, MP2's correlation extrapolated from triple and quadruple zeta (both by PySCF), and Psi4's DLPNO-CCSD(T) less its local MP2 in triple zeta, with its normal cut-offs, but for a tight one on pairs and looser ones on triples. The bases are jun-cc-pV(n+d)Z for H, B to F and Al to Cl, cc-pwCVnZ for the d block, and aug-cc-pwCVnZ less its highest diffuse shell for the heavier p block, with core potentials from Cu on. The d block's outer cores and the heavier p block's d shells are correlated, and other cores are frozen. On 14 small reactions of ours, the local approximation was 0.014 eV (0.6% of their mean size) from canonical CCSD(T) on average, and at most 0.04 eV (3%), and bound every complex a little too weakly.", "charges_and_bond_orders": "Charges, Wiberg's bond orders (both in intrinsic atomic orbitals) and frontier levels are ωB97M-V's in SMD. Atoms are numbered by their lines in that point's own structure, and angles are in degrees.", "free_energies": "A free energy adds to each method's energy the zero-point and thermal terms of a rigid rotor and harmonic oscillator, with Grimme's free-rotor entropy for soft modes, at 1 mol/L. Each state is the lowest arrangement that was found for it, with no symmetry number or entropy of conformers, so values are for one bond. Changes of conformer and of hydrogen bonds, the moves of protons away from an intermediate's centre or within the reactants' and products' complexes, and a metal's uptake of water are all taken to be fast.", "barriers_and_rates": "The barrier is the largest rise in free energy along the path, from the separate reactants, their complex, or any intermediate that is reached before that rise's top. B3LYP-D4, with estimated thermal terms, judges which minima off the path are so reached. But where such a minimum seemed deep enough to raise the barrier, and its way in lay within about 30 kJ/mol of that top, ωB97M-V at 25 °C settles it for all methods. Every method's barrier is along the path that is lowest by ωB97M-V, which needn't be its own lowest. Rates are Eyring's, with no tunnelling or recrossing. The continuum is that of pure water at 25 °C at every temperature, which is a rough stand-in for a hot or concentrated bath, and its own entropy is counted in the energy. Bringing molecules together costs a gas's entropy here, so a barrier from the separate reactants probably grows too fast with temperature, by roughly 15 kJ/mol in 100 K, and these rates give no reliable activation energy."}, "known_errors": "These calculations missed their check against measurements, in every method. On 31 measured rates of molecules in water, ωB97M-V's barriers are 13 kJ/mol (17%) off on average, which is over a hundredfold in rate. It orders 49 of 53 clearly different pairs of molecules' rates rightly, but its differences are about as far off as the measured ones are large. Against 19 etch rates of Si, Ge and their compounds, each taken as one site's barrier, it's 27 kJ/mol (30%) off, and orders only 16 of 21 clear pairs rightly, so it doesn't predict selectivities. Its 22 activation energies are 30 kJ/mol (51%) too low on average. No molecule tested an oxidation, fluoride's attack on Si, or any bond of Si or Ge but Si–O, and nothing tested HfO₂, ZrO₂, a low-k film or any III–V compound but AlN. For metals, ωB97M-V's barriers are 15 kJ/mol (29%) too low on average for eight exchanges on dissolved Al and Ga. Against nine etch rates of metals' oxides they are 44 (54%) too low, and order only 8 of 14 clear pairs rightly. In our own tests, three new searches in place of the one, with an earlier and less thorough way of following them up, moved 102 barriers by 4 kJ/mol (6%) on average, 13 of them by over 10, and by at most 26. Converging and vibrating the structures again in a triple-zeta basis on every atom moved 21 smaller cases' barriers by 1.2 kJ/mol (1.4%) on average, and by at most 4. The forces leave out the grid's response. Adding it, on a finer grid, moved 34 structures' free energies by 0.3 kJ/mol on average (0.4% of a typical barrier), and by at most 3.", "separate_reactants": {"about": "The zero of every level is the cluster alone at 1 mol/L, and the etchant together with its waters at 1 mol/L, each in the continuum. That leaves out the coming together of HF and H₃O⁺ from a dilute bath, whose free energy is +21 kJ/mol by ωB97M-V at 1 mol/L, from three waters round each. Its metal has taken up no more water there, so the other levels include any that it then binds.", "cluster": {"centre": "In6", "centre's_charge": 1.62, "centre's_neighbours": [{"atoms": "In6–O5", "group": "O(Si), which leaves", "length_ang": 2.09, "bond_order": 0.47, "charge": -1.09, "hydrogen_bonds_accepted": 0}, {"atoms": "In6–O7", "group": "OH", "length_ang": 2.064, "bond_order": 0.58, "charge": -1.01, "hydrogen_bonds_accepted": 0, "angle_from_the_leaving_atom": 111}, {"atoms": "In6–O8", "group": "OH", "length_ang": 2.096, "bond_order": 0.5, "charge": -0.96, "hydrogen_bonds_accepted": 1, "angle_from_the_leaving_atom": 98}, {"atoms": "In6–O9", "group": "OH", "length_ang": 2.063, "bond_order": 0.58, "charge": -1.01, "hydrogen_bonds_accepted": 0, "angle_from_the_leaving_atom": 105}], "highest_filled_eV": -10.406, "lowest_empty_eV": 0.214}, "etchant_with_its_waters": {"molecules": "HF + H₃O⁺ + 3 H₂O", "highest_filled_eV": -12.274, "imaginary_modes_counted_as_real_per_cm": ["30i"]}}, "mechanism": "binding first: the metal takes a new group, beside its waters or in place of one, and the bond breaks afterwards", "lowest_path_found": [{"point": "the reactants' complex", "molecules": "InSiH₁₂O₉⁺ + F⁻ + 2 H₂O", "free_energy_at_25_C_kJ_per_mol": {"ωB97M-V": -105.6, "PBE0-D3(BJ)": -92.0, "r²SCAN-D4": -105.4, "LC-ωPBE-D3(BJ)": -96.9, "ωB97M-V in C-PCM": -124.3}, "energy_without_thermal_terms_by_ωB97M-V_kJ_per_mol": -186.7, "centre": "In6", "centre's_charge": 1.59, "centre's_neighbours": [{"atoms": "In6–O5", "group": "O(Si), which leaves", "length_ang": 2.107, "bond_order": 0.43, "charge": -1.05, "hydrogen_bonds_accepted": 1}, {"atoms": "In6–O8", "group": "OH", "length_ang": 2.069, "bond_order": 0.58, "charge": -1.0, "hydrogen_bonds_accepted": 0, "angle_from_the_leaving_atom": 172}, {"atoms": "In6–O9", "group": "OH₂", "length_ang": 2.279, "bond_order": 0.28, "charge": -0.74, "hydrogen_bonds_accepted": 0, "angle_from_the_leaving_atom": 87}, {"atoms": "In6–O12", "group": "OH₂", "length_ang": 2.29, "bond_order": 0.27, "charge": -0.73, "hydrogen_bonds_accepted": 0, "angle_from_the_leaving_atom": 86}, {"atoms": "In6–O13", "group": "OH₂", "length_ang": 2.247, "bond_order": 0.3, "charge": -0.75, "hydrogen_bonds_accepted": 0, "angle_from_the_leaving_atom": 93}, {"atoms": "In6–O14", "group": "OH₂", "length_ang": 2.252, "bond_order": 0.29, "charge": -0.74, "hydrogen_bonds_accepted": 0, "angle_from_the_leaving_atom": 90}]}, {"point": "saddle 1", "what": "Between the two ends of its descents, In6–F10 forms.", "unstable_mode_per_cm": "97i", "that_mode_mostly_changes": ["In6–F10"], "free_energy_at_25_C_kJ_per_mol": {"ωB97M-V": -80.2, "PBE0-D3(BJ)": -58.0, "r²SCAN-D4": -77.8, "LC-ωPBE-D3(BJ)": -65.4, "ωB97M-V in C-PCM": -97.6}, "energy_without_thermal_terms_by_ωB97M-V_kJ_per_mol": -165.6, "centre": "In6", "centre's_charge": 1.56, "centre's_neighbours": [{"atoms": "In6–O5", "group": "O(Si), which leaves", "length_ang": 2.091, "bond_order": 0.45, "charge": -1.04, "hydrogen_bonds_accepted": 1}, {"atoms": "In6–O8", "group": "OH₂", "length_ang": 2.355, "bond_order": 0.23, "charge": -0.74, "hydrogen_bonds_accepted": 0, "angle_from_the_leaving_atom": 87}, {"atoms": "In6–O9", "group": "OH₂", "length_ang": 2.307, "bond_order": 0.26, "charge": -0.74, "hydrogen_bonds_accepted": 0, "angle_from_the_leaving_atom": 91}, {"atoms": "In6–F10", "group": "F", "length_ang": 2.565, "bond_order": 0.15, "charge": -0.7, "hydrogen_bonds_accepted": 3, "angle_from_the_leaving_atom": 85}, {"atoms": "In6–O11", "group": "OH", "length_ang": 2.056, "bond_order": 0.6, "charge": -0.99, "hydrogen_bonds_accepted": 0, "angle_from_the_leaving_atom": 174}, {"atoms": "In6–O12", "group": "OH₂", "length_ang": 2.362, "bond_order": 0.23, "charge": -0.73, "hydrogen_bonds_accepted": 0, "angle_from_the_leaving_atom": 93}, {"atoms": "In6–O13", "group": "OH₂", "length_ang": 2.296, "bond_order": 0.27, "charge": -0.74, "hydrogen_bonds_accepted": 0, "angle_from_the_leaving_atom": 89}]}, {"point": "intermediate 1", "what": "an intermediate with the bond whole, and a new group other than water on the metal", "molecules": "InSiH₁₀O₈F + 3 H₂O", "free_energy_at_25_C_kJ_per_mol": {"ωB97M-V": -108.3, "PBE0-D3(BJ)": -93.0, "r²SCAN-D4": -107.1, "LC-ωPBE-D3(BJ)": -97.1, "ωB97M-V in C-PCM": -135.9}, "energy_without_thermal_terms_by_ωB97M-V_kJ_per_mol": -198.7, "centre": "In6", "centre's_charge": 1.6, "centre's_neighbours": [{"atoms": "In6–O5", "group": "O(Si), which leaves", "length_ang": 2.129, "bond_order": 0.41, "charge": -1.06, "hydrogen_bonds_accepted": 1}, {"atoms": "In6–O7", "group": "OH₂", "length_ang": 2.274, "bond_order": 0.28, "charge": -0.74, "hydrogen_bonds_accepted": 0, "angle_from_the_leaving_atom": 91}, {"atoms": "In6–O8", "group": "OH₂", "length_ang": 2.274, "bond_order": 0.28, "charge": -0.73, "hydrogen_bonds_accepted": 0, "angle_from_the_leaving_atom": 87}, {"atoms": "In6–O9", "group": "OH₂", "length_ang": 2.271, "bond_order": 0.28, "charge": -0.73, "hydrogen_bonds_accepted": 0, "angle_from_the_leaving_atom": 90}, {"atoms": "In6–F10", "group": "F", "length_ang": 2.068, "bond_order": 0.44, "charge": -0.72, "hydrogen_bonds_accepted": 0, "angle_from_the_leaving_atom": 171}, {"atoms": "In6–O11", "group": "OH", "length_ang": 2.131, "bond_order": 0.44, "charge": -0.9, "hydrogen_bonds_accepted": 2, "angle_from_the_leaving_atom": 93}]}, {"point": "saddle 2", "what": "Between the two ends of its descents, H19 moves from O8 to O13 and H27 moves from O13 to O5.", "unstable_mode_per_cm": "887i", "that_mode_mostly_changes": ["O5–H27", "O13–H27", "O8–H19"], "free_energy_at_25_C_kJ_per_mol": {"ωB97M-V": -79.0, "PBE0-D3(BJ)": -72.7, "r²SCAN-D4": -91.3, "LC-ωPBE-D3(BJ)": -73.8, "ωB97M-V in C-PCM": -110.8}, "energy_without_thermal_terms_by_ωB97M-V_kJ_per_mol": -154.1, "centre": "In6", "centre's_charge": 1.59, "centre's_neighbours": [{"atoms": "In6–O5", "group": "O(Si), which leaves", "length_ang": 2.245, "bond_order": 0.3, "charge": -0.98, "hydrogen_bonds_accepted": 1}, {"atoms": "In6–O7", "group": "OH₂", "length_ang": 2.308, "bond_order": 0.26, "charge": -0.73, "hydrogen_bonds_accepted": 0, "angle_from_the_leaving_atom": 87}, {"atoms": "In6–O8", "group": "OH", "length_ang": 2.145, "bond_order": 0.43, "charge": -0.89, "hydrogen_bonds_accepted": 1, "angle_from_the_leaving_atom": 86}, {"atoms": "In6–O9", "group": "OH₂", "length_ang": 2.262, "bond_order": 0.28, "charge": -0.74, "hydrogen_bonds_accepted": 0, "angle_from_the_leaving_atom": 91}, {"atoms": "In6–F10", "group": "F", "length_ang": 2.08, "bond_order": 0.43, "charge": -0.73, "hydrogen_bonds_accepted": 0, "angle_from_the_leaving_atom": 177}, {"atoms": "In6–O11", "group": "OH", "length_ang": 2.129, "bond_order": 0.44, "charge": -0.9, "hydrogen_bonds_accepted": 2, "angle_from_the_leaving_atom": 86}], "other_changing_bonds": [{"atoms": "O5–H27", "length_ang": 1.239, "bond_order": 0.38}, {"atoms": "O8–H19", "length_ang": 1.356, "bond_order": 0.3}, {"atoms": "O13–H19", "length_ang": 1.104, "bond_order": 0.54}, {"atoms": "O13–H27", "length_ang": 1.179, "bond_order": 0.45}]}, {"point": "intermediate 2", "what": "an intermediate with the bond whole, and a new group other than water on the metal", "molecules": "InSiH₁₀O₈F + 3 H₂O", "free_energy_at_25_C_kJ_per_mol": {"ωB97M-V": -85.7, "PBE0-D3(BJ)": -74.6, "r²SCAN-D4": -88.0, "LC-ωPBE-D3(BJ)": -76.3, "ωB97M-V in C-PCM": -115.0}, "energy_without_thermal_terms_by_ωB97M-V_kJ_per_mol": -173.8, "centre": "In6", "centre's_charge": 1.6, "centre's_neighbours": [{"atoms": "In6–O5", "group": "OH(Si), which leaves", "length_ang": 2.372, "bond_order": 0.22, "charge": -0.88, "hydrogen_bonds_accepted": 0}, {"atoms": "In6–O7", "group": "OH₂", "length_ang": 2.277, "bond_order": 0.28, "charge": -0.73, "hydrogen_bonds_accepted": 0, "angle_from_the_leaving_atom": 86}, {"atoms": "In6–O8", "group": "OH", "length_ang": 2.114, "bond_order": 0.46, "charge": -0.89, "hydrogen_bonds_accepted": 2, "angle_from_the_leaving_atom": 85}, {"atoms": "In6–O9", "group": "OH₂", "length_ang": 2.281, "bond_order": 0.28, "charge": -0.74, "hydrogen_bonds_accepted": 0, "angle_from_the_leaving_atom": 86}, {"atoms": "In6–F10", "group": "F", "length_ang": 2.081, "bond_order": 0.43, "charge": -0.73, "hydrogen_bonds_accepted": 0, "angle_from_the_leaving_atom": 178}, {"atoms": "In6–O11", "group": "OH", "length_ang": 2.1, "bond_order": 0.49, "charge": -0.92, "hydrogen_bonds_accepted": 1, "angle_from_the_leaving_atom": 86}]}, {"point": "saddle 3", "what": "Between the two ends of its descents, In6–O5 breaks.", "unstable_mode_per_cm": "58i", "that_mode_mostly_changes": ["O5–In6"], "free_energy_at_25_C_kJ_per_mol": {"ωB97M-V": -71.8, "PBE0-D3(BJ)": -64.7, "r²SCAN-D4": -73.1, "LC-ωPBE-D3(BJ)": -64.7, "ωB97M-V in C-PCM": -94.8}, "energy_without_thermal_terms_by_ωB97M-V_kJ_per_mol": -158.0, "centre": "In6", "centre's_charge": 1.63, "centre's_neighbours": [{"atoms": "In6–O5", "group": "OH(Si), which leaves", "length_ang": 3.224, "bond_order": 0.05, "charge": -0.9, "hydrogen_bonds_accepted": 1}, {"atoms": "In6–O7", "group": "OH₂", "length_ang": 2.258, "bond_order": 0.29, "charge": -0.74, "hydrogen_bonds_accepted": 0, "angle_from_the_leaving_atom": 80}, {"atoms": "In6–O8", "group": "OH", "length_ang": 2.082, "bond_order": 0.5, "charge": -0.89, "hydrogen_bonds_accepted": 2, "angle_from_the_leaving_atom": 73}, {"atoms": "In6–O9", "group": "OH₂", "length_ang": 2.312, "bond_order": 0.26, "charge": -0.73, "hydrogen_bonds_accepted": 0, "angle_from_the_leaving_atom": 95}, {"atoms": "In6–F10", "group": "F", "length_ang": 2.047, "bond_order": 0.47, "charge": -0.71, "hydrogen_bonds_accepted": 0, "angle_from_the_leaving_atom": 173}, {"atoms": "In6–O11", "group": "OH", "length_ang": 2.07, "bond_order": 0.54, "charge": -0.92, "hydrogen_bonds_accepted": 1, "angle_from_the_leaving_atom": 69}]}, {"point": "the products' complex", "molecules": "InH₈O₅F + SiH₄O₄ + 2 H₂O", "free_energy_at_25_C_kJ_per_mol": {"ωB97M-V": -95.6, "PBE0-D3(BJ)": -83.3, "r²SCAN-D4": -97.8, "LC-ωPBE-D3(BJ)": -86.1, "ωB97M-V in C-PCM": -120.7}, "energy_without_thermal_terms_by_ωB97M-V_kJ_per_mol": -177.3, "centre": "In6", "centre's_charge": 1.61, "centre's_neighbours": [{"atoms": "In6–O5", "group": "OH(Si), which leaves", "length_ang": 3.849, "bond_order": 0, "charge": -0.93, "hydrogen_bonds_accepted": 1}, {"atoms": "In6–O7", "group": "OH₂", "length_ang": 2.27, "bond_order": 0.28, "charge": -0.74, "hydrogen_bonds_accepted": 0}, {"atoms": "In6–O8", "group": "OH", "length_ang": 2.133, "bond_order": 0.43, "charge": -0.88, "hydrogen_bonds_accepted": 2}, {"atoms": "In6–O9", "group": "OH₂", "length_ang": 2.29, "bond_order": 0.27, "charge": -0.73, "hydrogen_bonds_accepted": 0}, {"atoms": "In6–F10", "group": "F", "length_ang": 2.066, "bond_order": 0.44, "charge": -0.72, "hydrogen_bonds_accepted": 0}, {"atoms": "In6–O11", "group": "OH", "length_ang": 2.095, "bond_order": 0.48, "charge": -0.93, "hydrogen_bonds_accepted": 1}, {"atoms": "In6–O13", "group": "OH₂", "length_ang": 2.328, "bond_order": 0.25, "charge": -0.71, "hydrogen_bonds_accepted": 0}]}], "barrier": {"at_25_C_kJ_per_mol": {"ωB97M-V": 36.5, "PBE0-D3(BJ)": 34.0, "r²SCAN-D4": 34.0, "LC-ωPBE-D3(BJ)": 32.4, "ωB97M-V in C-PCM": 41.1}, "range_over_the_methods_kJ_per_mol": 8.7, "that_range_as_percent_of_ωB97M-V's_barrier": 24, "by_ωB97M-V_it_runs": "from intermediate 1 to saddle 3", "its_parts_by_ωB97M-V_kJ_per_mol": {"energy_in_a_vacuum": 29.3, "the_continuum": 11.4, "zero_point_energy": -5.0, "thermal_enthalpy": -1.3, "minus_T_times_entropy": 2.1}, "the_same_rise_by_the_structures'_B3LYP-D4_kJ_per_mol": 29.7}, "rates": [{"celsius": 25, "barrier_by_ωB97M-V_kJ_per_mol": 36.5, "log10_of_the_rate_per_second_with_1_mol_per_L_of_etchant_with_its_parts_together": {"ωB97M-V": 6.4, "PBE0-D3(BJ)": 6.8, "r²SCAN-D4": 6.8, "LC-ωPBE-D3(BJ)": 7.1, "ωB97M-V in C-PCM": 5.6}}, {"celsius": 80, "barrier_by_ωB97M-V_kJ_per_mol": 37.2, "log10_of_the_rate_per_second_with_1_mol_per_L_of_etchant_with_its_parts_together": {"ωB97M-V": 7.4, "PBE0-D3(BJ)": 7.8, "r²SCAN-D4": 7.7, "LC-ωPBE-D3(BJ)": 7.9, "ωB97M-V in C-PCM": 6.7}}], "net_reaction": {"about": "That bond's reaction with the neutral reagent, between separate molecules in the continuum with no explicit water, each at 1 mol/L but for water, which is pure. Against eight measured equilibria, ωB97M-V's net reactions are 28 kJ/mol (109%) too favourable for the four in which HF replaces a borate's OH, and 6 (47%) off on average for the rest. Against the NBS tables (Wagman et al., J. Phys. Chem. Ref. Data 11, Suppl. 2, 1982), ωB97M-V in SMD hydrates a lone HF 14 kJ/mol (43%) too weakly, and a water 4 kJ/mol (16%) too strongly, which by itself makes the side with HF too high.", "smiles": "F + O[Si](O)(O)[O][In-]([OH])([OH])[OH] >> O[Si](O)(O)O + [OH][In-]([OH])([OH])[F]", "free_energy_at_25_C_kJ_per_mol": {"ωB97M-V": -29.1, "PBE0-D3(BJ)": -26.5, "r²SCAN-D4": -28.4, "LC-ωPBE-D3(BJ)": -30.5, "CCSD(T)": -24.5, "ωB97M-V in C-PCM": -27.0}, "energy_without_thermal_terms_by_ωB97M-V_kJ_per_mol": -12.7}, "other_saddles_or_held_points": {"about": "These are the structures' own B3LYP-D4 energies, with no thermal terms, above the reactants' complex. None is on the paths above.", "list": [{"between": ["the products' complex", "intermediate 1"], "is_a_saddle": true, "energy_kJ_per_mol": 37.8, "changing_bonds_ang": ["O–In 3.06"]}, {"between": ["the reactants' complex", "intermediate 2"], "is_a_saddle": true, "energy_kJ_per_mol": 53.6, "changing_bonds_ang": ["In–F 2.84"]}]}, "starts_in_the_search": 11328, "series": ["[M(OH)₃–OSi(OH)₃]⁻, in which what changes is the element M", "[In(OH)₃–OSi(OH)₃]⁻ with each etchant"], "structures_ang": {"the separate cluster": ["O 1.597 2.347 1.459", "Si 1.015 1.554 0.130", "O -0.502 2.087 -0.221", "O 2.081 2.113 -1.004", "O 1.033 -0.043 0.291", "In -0.517 -1.424 0.043", "O -0.209 -2.607 -1.619", "O -2.069 -0.060 -0.303", "O -0.639 -2.397 1.858", "H 1.148 2.174 2.299", "H -1.187 1.357 -0.302", "H 1.945 1.813 -1.915", "H 0.020 -3.505 -1.333", "H -2.497 -0.241 -1.154", "H -1.220 -3.168 1.772"], "the reactants' complex": ["O -2.955 0.280 0.173", "Si -1.746 1.305 -0.213", "O -1.670 1.575 -1.851", "O -2.119 2.773 0.439", "O -0.290 0.787 0.217", "In 1.216 -0.392 -0.667", "O -0.828 -2.043 2.377", "O 2.808 -1.307 -1.622", "O 2.681 1.219 0.003", "F -2.252 -2.177 0.221", "O 1.184 2.127 2.017", "O 0.788 0.802 -2.574", "O -0.230 -2.014 -1.241", "O 1.491 -1.484 1.283", "H -2.728 -0.697 0.189", "H -2.476 1.770 -2.351", "H -2.385 2.801 1.370", "H -1.426 -2.145 1.583", "H -0.147 1.131 -2.536", "H 2.315 1.664 0.817", "H -1.072 -2.095 -0.669", "H -0.838 -2.904 2.823", "H 0.975 3.074 2.005", "H 0.497 1.696 1.443", "H 0.865 0.272 -3.384", "H 2.679 -2.267 -1.600", "H -0.526 -1.942 -2.162", "H 0.619 -1.699 1.747", "H 2.019 -0.975 1.919", "H 3.553 0.866 0.245"], "saddle 1": ["O -1.922 1.451 1.426", "Si -2.075 0.483 0.084", "O -2.784 -0.940 0.454", "O -3.115 1.195 -0.975", "O -0.590 0.314 -0.504", "In 0.996 -0.997 -0.129", "O 0.584 2.303 2.148", "O 0.015 -2.459 -1.694", "O 2.023 -0.350 -2.091", "F -0.834 -2.587 0.711", "O 2.435 -2.439 0.149", "O 0.581 -1.047 2.195", "O 2.204 0.777 0.685", "O 0.265 1.568 -2.711", "H -0.343 2.023 1.953", "H -2.119 -1.676 0.594", "H -2.972 2.128 -1.192", "H 1.620 1.371 1.243", "H -0.564 -1.999 -2.324", "H 1.498 0.404 -2.480", "H -2.712 1.678 1.939", "H -0.140 -1.711 2.113", "H 2.669 -2.474 1.088", "H 0.186 -0.243 2.571", "H -0.187 1.179 -1.915", "H -0.581 -2.819 -0.994", "H 2.557 1.340 -0.021", "H -0.313 1.365 -3.462", "H 0.696 2.178 3.103", "H 2.925 -0.017 -1.963"], "intermediate 1": ["O 1.000 2.648 1.218", "Si 0.612 1.125 1.709", "O 1.957 0.218 1.967", "O -0.101 1.407 3.174", "O -0.368 0.405 0.647", "In 0.042 -1.104 -0.798", "O -1.201 -2.602 0.378", "O -1.943 -0.555 -1.762", "O 1.097 0.431 -2.096", "F 0.207 -2.449 -2.360", "O 1.815 -1.730 0.206", "O 0.822 -3.610 1.788", "O -2.123 1.873 -0.668", "O 0.274 2.899 -1.454", "H 0.845 2.841 0.266", "H 2.051 -0.544 1.320", "H -0.243 0.638 3.744", "H -1.889 -2.174 0.913", "H -1.915 -0.581 -2.732", "H 0.811 1.373 -1.930", "H -2.877 2.232 -0.176", "H -0.584 -3.052 1.024", "H 1.346 -2.948 1.250", "H 2.539 -1.910 -0.411", "H 0.894 -3.310 2.707", "H -2.192 0.374 -1.509", "H -1.540 1.396 -0.008", "H 0.372 3.658 -2.049", "H -0.693 2.771 -1.310", "H 0.985 0.278 -3.048"], "saddle 2": ["O -0.118 2.780 1.930", "Si 0.245 1.230 1.546", "O 1.817 1.132 1.052", "O 0.009 0.431 2.957", "O -0.669 0.638 0.340", "In -0.217 -1.040 -1.080", "O -1.244 -2.440 0.441", "O -2.131 -0.630 -1.957", "O 0.689 0.404 -2.566", "F 0.155 -2.655 -2.336", "O 1.619 -1.240 -0.021", "O 0.701 -2.157 2.278", "O -2.947 0.983 -0.324", "O 2.045 2.376 -1.410", "H -0.061 3.453 1.236", "H 1.972 0.235 0.618", "H 0.225 -0.530 2.914", "H -2.100 -2.087 0.735", "H -2.731 0.263 -1.132", "H 1.204 1.165 -2.162", "H -3.081 1.855 -0.729", "H -0.670 -2.473 1.250", "H 1.238 -1.933 1.462", "H 2.290 -1.701 -0.546", "H 1.193 -2.830 2.771", "H -2.661 -1.438 -2.033", "H -1.851 0.929 0.108", "H 2.091 2.034 -0.487", "H 2.965 2.442 -1.709", "H 0.021 0.805 -3.146"], "intermediate 2": ["O 0.934 2.718 2.281", "Si 0.735 1.105 2.068", "O 2.131 0.321 2.290", "O -0.458 0.725 3.110", "O 0.241 0.729 0.522", "In 0.831 -1.106 -0.859", "O -0.338 -2.401 0.605", "O -0.947 -0.636 -1.900", "O 1.964 0.420 -2.120", "F 1.305 -2.704 -2.106", "O 2.489 -1.350 0.406", "O -2.218 -0.942 1.861", "O -2.306 0.783 -0.217", "O -0.099 1.218 -3.609", "H 1.731 3.127 1.910", "H 2.361 -0.376 1.569", "H -1.131 0.070 2.800", "H 0.238 -2.783 1.288", "H -1.945 0.228 -0.979", "H 2.369 1.120 -1.581", "H -2.827 1.505 -0.596", "H -1.058 -1.916 1.096", "H -3.018 -1.347 2.228", "H 3.308 -1.186 -0.085", "H -2.509 -0.324 1.147", "H -1.331 -1.439 -2.284", "H -0.705 0.951 0.292", "H -0.567 0.544 -3.037", "H -0.490 2.073 -3.374", "H 1.310 0.875 -2.725"], "saddle 3": ["O -0.890 0.345 2.724", "Si 0.248 1.230 1.964", "O 0.200 2.649 2.790", "O 1.758 0.622 2.018", "O -0.098 1.383 0.366", "In 0.814 -1.297 -1.176", "O 0.916 0.173 -2.887", "O -1.267 -1.293 -1.153", "O 0.739 -2.647 0.700", "F 1.407 -2.858 -2.362", "O 2.444 -0.363 -0.307", "O -1.733 -1.858 1.399", "O -2.431 1.061 -0.810", "O 1.255 2.502 -1.701", "H -1.232 -0.469 2.275", "H 0.907 3.290 2.629", "H 2.085 0.216 1.151", "H 1.036 1.108 -2.534", "H -1.600 -1.894 -1.838", "H -0.133 -2.511 1.152", "H -3.196 0.940 -0.228", "H 0.100 0.187 -3.415", "H -2.521 -2.377 1.618", "H 3.158 -1.013 -0.217", "H -1.757 -1.675 0.416", "H -2.105 0.139 -1.016", "H -1.038 1.355 0.027", "H 0.729 3.239 -2.047", "H 0.786 2.206 -0.882", "H 1.419 -2.390 1.345"], "the products' complex": ["O -1.801 0.981 2.747", "Si -0.742 1.893 1.886", "O -0.791 3.411 2.507", "O 0.792 1.390 2.057", "O -1.174 1.934 0.301", "In 0.541 -1.223 -1.079", "O 0.980 0.256 -2.745", "O -1.399 -0.449 -0.650", "O 0.278 -2.738 0.618", "F -0.167 -2.581 -2.467", "O 1.757 -0.091 0.197", "O -1.926 -1.551 1.661", "O 2.524 -2.313 -1.629", "O 0.522 2.670 -1.732", "H -1.907 0.039 2.467", "H -1.656 3.831 2.621", "H 1.179 0.808 1.311", "H 0.815 1.190 -2.411", "H -1.999 -0.564 -1.401", "H -0.498 -2.453 1.167", "H 2.398 -3.227 -1.935", "H 0.417 0.143 -3.528", "H -2.754 -2.048 1.741", "H 2.367 0.449 -0.327", "H -1.909 -1.168 0.731", "H 3.150 -2.367 -0.888", "H -1.324 1.021 -0.128", "H 1.342 3.036 -1.365", "H -0.054 2.489 -0.949", "H 1.039 -2.766 1.220"]}, "run_times": ["search by a learned potential (OrbMol-v2) plus a model of solvation (30 atoms): 1,058 s on 32 vCPUs (AMD EPYC).", "convergence of saddles, with the descents to their ends, by B3LYP-D4 in C-PCM water, in PySCF, 8 runs (30 atoms): 511 to 995 s each on 16 vCPUs (AMD EPYC, Intel Xeon).", "relaxation of the lowest candidates by B3LYP-D4 in C-PCM water, in PySCF, 6 runs (30 atoms): 381 to 754 s each on 16 vCPUs (AMD EPYC, Intel Xeon).", "search by a learned potential (OrbMol-v2) plus a model of solvation, 5 runs (15 to 30 atoms): 142 to 1,415 s each on 16 vCPUs (AMD EPYC, Intel Xeon).", "vibrations by B3LYP-D4 in C-PCM water, in PySCF, 10 runs (30 atoms): 735 to 1,154 s each on 32 vCPUs (AMD EPYC, Intel Xeon).", "def2-TZVPD single points in PySCF, in four functionals in SMD water, and in ωB97M-V also in C-PCM and a vacuum, 12 runs (30 atoms): 786 to 1,390 s each on 8 vCPUs (AMD EPYC, Intel Xeon).", "relaxation of the lowest candidates by B3LYP-D4 in C-PCM water, in PySCF (15 atoms): 249 s on 8 vCPUs (AMD EPYC).", "vibrations by B3LYP-D4 in C-PCM water, in PySCF (15 atoms): 254 s on 16 vCPUs (AMD EPYC).", "relaxation of the lowest candidates by B3LYP-D4 in C-PCM water, in PySCF, 8 runs (2 to 15 atoms): 12 to 167 s each on 4 vCPUs (AMD EPYC, Intel Xeon).", "vibrations by B3LYP-D4 in C-PCM water, in PySCF, 4 runs (2 to 15 atoms): 7 to 311 s each on 4 vCPUs (AMD EPYC).", "search by a learned potential (OrbMol-v2) plus a model of solvation, 3 runs (2 to 9 atoms): 11 to 211 s each on 4 vCPUs (AMD EPYC, Intel Xeon).", "def2-TZVPD single points in PySCF, in four functionals in SMD water, and in ωB97M-V also in C-PCM and a vacuum, 5 runs (2 to 15 atoms): 11 to 323 s each on 4 vCPUs (AMD EPYC, Intel Xeon)."]}